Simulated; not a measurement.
{"formula": "Ti4Nb2In3C3", "space_group": "C2/c", "property": "plasma frequency and Fermi velocity", "method": {"name": "r²SCAN", "program": "The DFT code and BoltzTraP2 26.3.1", "known_error": "In our tests on 28 metals, its plasma frequencies missed the measured ones by 13% in the median and were mostly too high, most of all in the magnets Fe and FeSn, at 1.7 and 2.6 times the measured."}, "notes": ["BoltzTraP2 interpolated the bands from 10096 irreducible k-points. The sums over the Fermi surface are at 300 K, without spin–orbit coupling. The plasma frequency is Drude's, unscreened. All electrons are taken to have one mean free path λ, which isn't calculated. Correlations that make electrons heavier are left out."], "values": {"plasma_frequency_eV": 2.49, "rms_fermi_velocity_1e5_m_per_s": 2.92, "resistivity_times_mean_free_path_1e-16_ohm_m2": 25.4, "lowest_plasma_frequency_eV": 2.0, "highest_plasma_frequency_eV": 2.71, "resistivity_times_mean_free_path_along_best_axis_1e-16_ohm_m2": 21.6, "resistivity_times_mean_free_path_along_worst_axis_1e-16_ohm_m2": 38.3}, "structure": {"cell": {"a": 9.468, "b": 5.469, "c": 14.515, "beta": 102.54}, "sites": [["Ti", "8f", 0.1098, 0.0811, 0.0795], ["Ti", "8f", 0.2225, 0.0846, 0.4204], ["Nb", "8f", 0.0575, 0.4158, 0.9194], ["In", "4e", 0, 0.9205, 0.25], ["In", "8f", 0.1686, 0.4142, 0.2497], ["C", "4c", 0.25, 0.25, 0], ["C", "8f", 0.0844, 0.2465, 0.5]], "relaxed_in": "r²SCAN", "starting_structure": "a calculated one from the Open Quantum Materials Database"}, "ground_state": {"method": "r²SCAN", "program": "dft", "energy_above_hull_meV_per_atom": 4, "magnetic_order": "none"}, "notes_on_the_results": {"notes": ["The plasma frequency is 2.71 eV at 4° from a, 2.69 along b and 2.00 at 4° from the normal to the ab plane, with a root mean square of 2.49. On their own k-mesh, these sums have 0.43 states per eV and atom at the Fermi level.", "The resistivity times λ is 21.6 × 10⁻¹⁶ Ω m² along b, 21.8 at 3° from a and 38.3 at 3° from the normal to the ab plane, with a harmonic mean of 25.4."]}, "run_times": {"this_property": ["r²SCAN single point with band energies, 24 runs (24 atoms, 147 k-points): from 35 s (bands at 432 k-points) to 2.6 min (bands at 1,010 k-points) on 16 vCPUs, summing to 33 min.", "BoltzTraP2, band interpolation and Boltzmann transport, 4 runs (24 atoms, 9 bands): from 2 s (61 irreducible k-points) to 7 s (1,175 irreducible k-points) on 4 vCPUs (AMD EPYC), summing to 14 s.", "BoltzTraP2, band interpolation and Boltzmann transport, 2 runs (24 atoms, 9 bands): 31 s (3,472 irreducible k-points) and 5.8 min (10,096 irreducible k-points) on 32 vCPUs (AMD EPYC).", "Together these used 12 vCPU-hours."]}}